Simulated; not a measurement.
{"step": "CH2CHCCH2O* → CHCHCCH2O* + H*", "face": "Ru(10-15)", "about": "Part of a network of reactions for the thermal atomic layer deposition of Ru on itself. The slab was cut from the crystal at rev-vdW-DF2's lattice (a = 2.711, c = 4.276 Å), and is 7.2 Å thick, with its lowest 50% of atoms held. It has narrow (0001) terraces, between steps of both close-packed sorts. In rev-vdW-DF2's tests of this slab with Cl, CO and an adatom, a finer k-mesh than the energies' moved an energy of adsorption by up to 0.01 eV (0.6%), a wider cell (where the site was the same) by 0.01 eV (0.6%), and more held layers by 0.13 eV (7.0%), where the percentages are of those energies' mean size.", "method": "Plane-wave PAW DFT in our DFT code. rev-vdW-DF2 made the structures and vibrations, from starts that learned potentials proposed, and r²SCAN+rVV10, optB88-vdW and RPBE are single points on those structures. optB88-vdW is close kin to rev-vdW-DF2, so their agreement shows little, and RPBE has no dispersion, so it binds large fragments too weakly. A star marks what is adsorbed. Each fragment is alone in its cell on a clean face, where a film that grows is crowded and rough. Energies are electronic, with no zero-point energy unless they say so. The slab is Ru80, with its lowest 40 atoms held, in a cell of 1.35 nm² by 22.5 Å, with a dipole correction. Its k-mesh is 2×2 shifted for structures and 3×3 for energies, which are extrapolated from a Gaussian smearing of 0.2 eV. Each energy had a search for lower electronic states. rev-vdW-DF2's also tested for a magnet, and the other methods have spin only where it found one. Wavenumbers are with the slab held still, so by the reduced mass the stretch of a bond to one of its atoms is too low, by up to about half where that atom is much the lighter. Reactants and products are each at their lowest found, and apart, from runs that aren't among those timed here. Atoms count as bonded within 1.22 times the sum of their covalent radii plus 0.1 Å, and hollows of different stacking aren't told apart.", "search": "The learned potential PET-MAD began 18 scans and 40 guesses with the bonds half made, and refined the lowest, which it also tried at 24 other places. Another learned potential climbed from 32 copies of the lowest tops. DFT tried 1 of the lowest paths, and a lower one may exist. Moves between sites and conformers are taken to be faster than the step. One calculator jumped between all these structures, which is the likely cause of any warning on its trajectory's energy.", "known_errors": ["Against 15 barriers of small molecules on Ru, Rh, Ir and NiAl, derived from measurements (three are those of functionals that match molecular beams, one of them RPBE), the mean absolute error was 0.41 eV (46% of the mean size) in rev-vdW-DF2, 0.50 (55%) in r²SCAN+rVV10, 0.35 (39%) in optB88-vdW and 0.16 (18%) in RPBE. On average rev-vdW-DF2 put the 7 from the gas 0.56 eV (77%) too low, the 5 splittings on the surface 0.29 eV (31%) too low and the 3 recombinations 0.28 eV (22%) too high. In rev-vdW-DF2, 29 differences between them of over 0.2 eV (0.87 on average) were 58% off, and 86% had the right sign. So rev-vdW-DF2 missed our pass mark (0.2 eV and 25%, with differences under 50% off and 85% right in sign). RPBE met it. Trends between faces are barely tested. No measured case had a halogen, a precursor or a large ligand, or was on Mo or a silicide.", "A random 162 steps were searched again on PET-MAD alone, about three times as hard and from another seed. In rev-vdW-DF2 its top was over 0.1 eV lower (about 14% of a typical barrier) in 24, and that much higher in 11. Only 10 of the lower ones were converged saddles that lead to the products, and those were at most 0.5 eV lower.", "As a test of the program alone, VASP made r²SCAN+rVV10 single points on the same structures for 1099 steps of smaller fragments without spin. Its barriers differed from our DFT code's by a mean 0.004 eV (0.6% of their mean size), and by at most 0.03."], "outcome": "The top is a saddle that was converged on DFT's forces, with a negative curvature along its mode. DFT relaxations from its two sides gave the structures before and after it. Those could stop at 0.05 eV/Å, so either may be a shelf and no true minimum.", "top_above_the_reactants_eV": {"rev-vdW-DF2": 0.24, "r²SCAN+rVV10": 0.24, "optB88-vdW": 0.35, "RPBE": 0.41, "range": "0.17 eV, 55% of their mean size (0.11 eV without RPBE)"}, "reaction_energy_eV": {"rev-vdW-DF2": -0.39, "r²SCAN+rVV10": -0.44, "optB88-vdW": -0.35, "RPBE": -0.28, "range": "0.16 eV, 44% of their mean size (0.09 eV without RPBE)", "signs": "agree"}, "rates": {"about": "By transition-state theory, at kT/h over the highest in free energy of the top and the two sides, with no tunnelling, diffusion or count of equivalent paths. Where two fragments meet, a constant is per site, and is to be multiplied by both coverages. The adsorbate's atoms vibrate harmonically on a rigid slab, with imaginary modes and those under 50 cm⁻¹ raised to that, which understates the entropy of what is loosely bound.", "°C": [200, 300, 400], "forward": {"rev-vdW-DF2_zero_point_change_to_the_top_eV": -0.15, "rev-vdW-DF2_prefactor_over_the_top_at_300_°C_per_s": "5.2e+12", "log10_rate_constant_per_s": {"rev-vdW-DF2": [11.7, 11.9, 12.1], "r²SCAN+rVV10": [11.8, 12.0, 12.1], "optB88-vdW": [10.5, 10.9, 11.2], "RPBE": [9.9, 10.5, 10.8], "range": [1.9, 1.5, 1.3], "range_without_RPBE": [1.3, 1.1, 0.9]}}, "backward": {"rev-vdW-DF2_zero_point_change_to_the_top_eV": -0.03, "rev-vdW-DF2_prefactor_over_the_top_at_300_°C_per_s": "6.7e+12", "log10_rate_constant_per_s": {"rev-vdW-DF2": [6.3, 7.5, 8.3], "r²SCAN+rVV10": [5.9, 7.2, 8.0], "optB88-vdW": [5.6, 6.9, 7.8], "RPBE": [5.7, 7.0, 7.9], "range": [0.7, 0.6, 0.5], "range_without_RPBE": [0.7, 0.6, 0.5]}}}, "in_rev-vdW-DF2": {"apart": {"CH2CHCCH2O*": "C to 1 Ru (×2); C to 2 Ru; O to 2 Ru", "CHCHCCH2O*": "C to 2 Ru (×2); C to 1 Ru; O to 2 Ru", "H*": "H to 2 Ru"}, "along_the_path": {"before": {"eV_against_the_top_on_the_structures_mesh": -0.24, "parting_C1–H2_Å": 1.11, "bonded": "C to 1 Ru (×2); C to 2 Ru; O to 2 Ru"}, "top": {"eV_against_the_top_on_the_structures_mesh": 0.0, "parting_C1–H2_Å": 1.54, "bonded": "C to 2 Ru (×2); H to 1 Ru; C to 1 Ru; O to 2 Ru"}, "after": {"eV_against_the_top_on_the_structures_mesh": -0.14, "parting_C1–H2_Å": 2.08, "bonded": "C to 2 Ru (×2); H to 3 Ru; C to 1 Ru; O to 2 Ru"}}, "at_the_top": {"bonds_to_the_slab_Å": {"C1–Ru(s)": [2.07, 2.23], "H2–Ru(s)": [1.78], "C4–Ru(s)": [2.44], "C6–Ru(s)": [2.08, 2.13], "O10–Ru(s)": [2.05, 2.16]}, "own_bonds_Å": {"C1–C4": 1.45, "C4–C6": 1.43, "C6–C7": 1.51, "C7–O10": 1.43}, "bader_charge_e": -1.15, "bader_charges_e": {"C1": -0.3, "C4": -0.1, "C6": -0.29, "C7": 0.48, "O10": -0.98}, "work_function_eV": {"clean": 4.87, "with_it": 4.54}, "d_band_centre_of_the_bonded_atoms_when_clean_eV": -1.42, "largest_move_of_a_slab_atom_Å": 0.11, "wavenumbers_cm-1": "797i 157 188 250 309 316 364 382 444 473 531 548 637 811 869 921 933 999 1051 1158 1160 1198 1287 1362 1391 1393 2756 2883 2964 2983", "structure_Å": "C1 0.00 0.00 0.78; H2 -1.38 -0.28 0.16; H3 -0.09 -0.80 1.53; C4 0.02 1.35 1.30; H5 0.24 1.45 2.38; C6 -0.44 2.51 0.61; C7 -0.88 3.73 1.39; H8 -1.98 3.69 1.57; H9 -0.38 3.77 2.37; O10 -0.62 4.95 0.70; Ru(s) -0.50 -0.33 -1.38; Ru(s) 1.84 -0.06 -0.16; Ru(s) 1.54 2.60 -0.15; Ru(s) -0.82 2.39 -1.43; Ru(s) -1.12 5.08 -1.40; Ru(s) 1.21 5.31 -0.16"}}, "run_times": ["a search for a fragment's poses with the learned potential PET-MAD (90 atoms): 708 s on 16 vCPUs (AMD EPYC).", "a search for a step's saddles with the learned potential PET-MAD (90 atoms): 766 s on 16 vCPUs (Intel Xeon).", "rev-vdW-DF2 search for a saddle and its ends in our DFT code, with the learned potential PET-MAD choosing the steps (90 atoms): 541 s on 16 vCPUs (Intel Xeon).", "rev-vdW-DF2 relaxation of a slab in our DFT code (80 atoms): 45 s on 16 vCPUs (AMD EPYC).", "rev-vdW-DF2 single point on a slab in our DFT code, with a search for lower electronic states, 3 runs (80 to 90 atoms): 29 to 504 s each on 16 vCPUs (AMD EPYC).", "r²SCAN+rVV10 single point on a slab in our DFT code, with a search for lower electronic states, 2 runs (80 to 90 atoms): 156 to 312 s each on 16 vCPUs (AMD EPYC, Intel Xeon).", "optB88-vdW single point on a slab in our DFT code, with a search for lower electronic states, 2 runs (80 to 90 atoms): 54 to 76 s each on 16 vCPUs (AMD EPYC).", "RPBE single point on a slab in our DFT code, with a search for lower electronic states, 2 runs (80 to 90 atoms): 37 to 43 s each on 16 vCPUs (AMD EPYC).", "searches for saddles and their ends with a learned potential, and not DFT (90 atoms): 26 s on one shared H100.", "rev-vdW-DF2 force constants of an adsorbate by finite differences in our DFT code, 2 runs (90 atoms): 733 to 1,427 s each on 16 vCPUs (AMD EPYC, Intel Xeon)."]}